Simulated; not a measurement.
{"formula": "ScAl7N8", "space_group": "Cm", "property": "phonon spectrum", "method": {"name": "harmonic phonons by finite displacements in r²SCAN", "program": "The DFT code for the forces and phonopy 4.13 for the interpolation, with our own scripts for the force constants and sums", "known_error": "In our tests of r²SCAN on insulators without moments, the highest optical frequency at Γ, without any longitudinal shift, was typically 1.3% from the measured one (91 crystals) and the entropy at 298 K 1.2% (62), with nine in ten within about 6 and 4%, but one soft polar mode was 30% too low."}, "notes": ["The force constants are from frozen waves at 6 distinct wavevectors, on a superlattice that is at least 11 Å across.", "The LO–TO splitting is from Born charges and ε∞ found by perturbation theory with r²SCAN.", "The optical frequencies at Γ are without the shift of the longitudinal modes.", "The sums over the modes are given whether or not the crystal survives to each temperature, and leave out anharmonicity and thermal expansion.", "An instability between the calculated wavevectors could be missed, as could a weak one to a uniform strain.", "The Debye temperature is that of a Debye spectrum with the same mean frequency, and can lie far from the usual one, which rests on the sound waves.", "The dispersion's lines are in the reciprocal axes of the conventional cell, and run from Γ up to the wave that doubles the primitive cell. A point with * is interpolated, which is least sure for the lowest branches, and can make a real mode imaginary. At ζ = 0 the longitudinal modes have their shift for that direction.", "Wavevectors q are in the reciprocal axes of the conventional cell.", "The remaining notes are on the crystal's structure and ground state.", "The gap in r²SCAN is typically 20 to 30% too narrow, by our tests."], "values": {"has_imaginary_modes": false, "highest_frequency_cm-1": 894, "optical_frequencies_at_gamma_cm-1": [200, 204, 219, 237, 269, 272, 278, 278, 297, 299, 305, 306, 344, 394, 485, 503, 527, 537, 544, 547, 554, 583, 610, 611, 618, 622, 625, 626, 630, 637, 640, 646, 649, 655, 661, 668, 676, 684, 710, 711, 713, 721, 739, 742, 765], "highest_longitudinal_frequency_at_gamma_cm-1": 894, "frequencies_at_zone_boundary_cm-1": {"q = (0, 0, 1/2)": [139, 157, 167, 179, 202, 245, 249, 264, 291, 294, 304, 305, 340, 364, 372, 373, 388, 393, 467, 499, 500, 508, 516, 519, 570, 591, 603, 608, 613, 617, 624, 633, 640, 651, 660, 663, 671, 675, 686, 693, 699, 710, 726, 734, 740, 755, 836, 861], "q = (1/2, 1/2, 0)": [150, 164, 188, 197, 233, 250, 272, 291, 292, 312, 329, 339, 347, 350, 360, 364, 390, 397, 451, 455, 464, 476, 509, 516, 577, 598, 612, 617, 622, 626, 629, 636, 641, 647, 650, 661, 664, 672, 681, 697, 702, 713, 740, 742, 751, 771, 831, 843], "q = (1/2, 1/2, 1/2)": [154, 171, 189, 195, 230, 248, 267, 289, 294, 315, 336, 338, 345, 349, 358, 361, 392, 396, 452, 458, 461, 477, 508, 516, 580, 596, 607, 615, 619, 623, 627, 636, 646, 650, 652, 659, 666, 673, 689, 693, 704, 708, 732, 750, 757, 774, 823, 844], "q = (1, 0, 1/2)": [155, 157, 180, 181, 213, 220, 223, 269, 278, 291, 303, 309, 328, 335, 340, 350, 388, 408, 483, 491, 503, 508, 542, 550, 582, 610, 615, 621, 623, 628, 631, 632, 640, 642, 646, 652, 654, 674, 674, 688, 708, 713, 714, 741, 749, 765, 804, 825], "q = (1, 0, 0)": [199, 206, 248, 250, 253, 255, 263, 277, 283, 294, 299, 308, 369, 390, 402, 402, 407, 408, 414, 421, 423, 439, 486, 487, 572, 611, 613, 623, 626, 628, 633, 642, 645, 647, 650, 652, 666, 671, 682, 688, 691, 709, 757, 772, 783, 790, 803, 815]}, "dispersion_cm-1": {"(ζ, 0, 0)": {"ζ = 0": [0, 0, 0, 200, 204, 219, 237, 269, 272, 278, 278, 297, 299, 305, 306, 344, 395, 485, 503, 530, 537, 544, 547, 554, 598, 609, 613, 619, 624, 626, 630, 636, 640, 640, 648, 649, 661, 668, 675, 684, 710, 711, 713, 721, 739, 739, 762, 882], "ζ = 1/2*": [126, 127, 203, 214, 217, 244, 249, 261, 264, 285, 289, 317, 318, 342, 347, 365, 372, 454, 462, 493, 493, 517, 529, 532, 579, 604, 612, 617, 619, 627, 631, 633, 638, 644, 650, 658, 659, 670, 671, 692, 707, 708, 723, 753, 754, 762, 791, 858], "ζ = 1": [199, 206, 248, 250, 253, 255, 263, 277, 283, 294, 299, 308, 369, 390, 402, 402, 407, 408, 414, 421, 423, 439, 486, 487, 572, 611, 613, 623, 626, 628, 633, 642, 645, 647, 650, 652, 666, 671, 682, 688, 691, 709, 757, 772, 783, 790, 803, 815]}, "(0, ζ, 0)": {"ζ = 0": [0, 0, 0, 200, 204, 219, 237, 269, 272, 278, 278, 297, 299, 305, 306, 344, 394, 485, 503, 527, 537, 545, 547, 555, 583, 610, 611, 618, 622, 625, 626, 634, 637, 641, 646, 655, 655, 668, 676, 684, 710, 711, 711, 721, 738, 742, 765, 891], "ζ = 1/2*": [152, 154, 202, 238, 250, 260, 263, 274, 300, 306, 310, 314, 327, 330, 356, 374, 419, 451, 454, 458, 463, 471, 479, 494, 578, 607, 614, 621, 623, 626, 632, 635, 639, 645, 650, 662, 663, 674, 682, 689, 701, 710, 736, 760, 775, 780, 789, 856], "ζ = 1": [199, 206, 248, 250, 253, 255, 263, 277, 283, 294, 299, 308, 369, 390, 402, 402, 407, 408, 414, 421, 423, 439, 486, 487, 572, 611, 613, 623, 626, 628, 633, 642, 645, 647, 650, 652, 666, 671, 682, 688, 691, 709, 757, 772, 783, 790, 803, 815]}, "(0, 0, ζ)": {"ζ = 0": [0, 0, 0, 200, 204, 219, 237, 269, 272, 278, 278, 297, 299, 305, 306, 344, 394, 485, 503, 527, 537, 544, 547, 554, 583, 609, 611, 619, 622, 626, 630, 631, 637, 640, 646, 649, 661, 668, 675, 684, 710, 711, 713, 720, 739, 739, 763, 894], "ζ = 1/4*": [82, 86, 156, 191, 196, 242, 244, 265, 268, 272, 284, 315, 322, 336, 336, 343, 406, 428, 495, 516, 523, 529, 535, 538, 576, 601, 608, 609, 618, 620, 628, 633, 636, 649, 649, 660, 662, 668, 678, 689, 703, 711, 724, 724, 741, 751, 798, 883], "ζ = 1/2": [139, 157, 167, 179, 202, 245, 249, 264, 291, 294, 304, 305, 340, 364, 372, 373, 388, 393, 467, 499, 500, 508, 516, 519, 570, 591, 603, 608, 613, 617, 624, 633, 640, 651, 660, 663, 671, 675, 686, 693, 699, 710, 726, 734, 740, 755, 836, 861]}}, "density_of_states": {"bin_width_cm-1": 50, "percent_of_modes": [0, 0, 2, 4, 7, 9, 8, 6, 4, 6, 5, 3, 19, 12, 8, 5, 3, 1]}, "mean_frequency_cm-1": 507, "mean_frequency_by_element_cm-1": {"Sc": 329, "Al": 423, "N": 603}, "debye_temperature_of_the_mean_frequency_K": 973, "widest_gap_cm-1": 15, "branch_groups": [{"branches": 24, "range_cm-1": [0, 555], "kinetic_energy_percent": {"Al": 69, "N": 21, "Sc": 11}}, {"branches": 24, "range_cm-1": [570, 894], "kinetic_energy_percent": {"N": 79, "Al": 19}}], "zero_point_energy_meV_per_atom": 94.3, "vibrational_free_energy_meV_per_atom": {"50 K": 94, "100 K": 94, "200 K": 91, "298 K": 82, "600 K": 26, "1000 K": -100}, "vibrational_entropy_J_per_K_mol_atoms": {"50 K": 0.2, "100 K": 1.3, "200 K": 5.7, "298 K": 10.8, "600 K": 24.1, "1000 K": 35.8}, "isochoric_heat_capacity_J_per_K_mol_atoms": {"50 K": 0.6, "100 K": 3.3, "200 K": 10.2, "298 K": 15.4, "600 K": 21.8, "1000 K": 23.7}, "isochoric_specific_heat_at_298_K_J_per_g_K": 0.714, "mean_on_site_force_constant_N_per_m": {"Sc": 369, "Al": 330, "N": 324}, "rms_displacement_along_one_axis_at_298_K_Å": {"Sc": 0.059, "Al": 0.058, "N": 0.061}, "rms_displacement_along_one_axis_at_0_K_Å": {"Sc": 0.039, "Al": 0.042, "N": 0.049}, "rms_displacement_by_axis_at_298_K_Å": {"Sc": {"a": 0.064, "b": 0.057, "c": 0.06}, "Al": {"a": 0.059, "b": 0.057, "c": 0.058}, "N": {"a": 0.062, "b": 0.061, "c": 0.061}}}, "structure": {"cell": {"a": 10.037, "b": 6.321, "c": 7.426, "beta": 132.42}, "sites": [["Sc", "2a", 0, 0, 0], ["Al", "2a", 0.0914, 0, 0.6677], ["Al", "2a", 0.5068, 0, 0.0055], ["Al", "2a", 0.5827, 0, 0.6645], ["Al", "4b", 0.2544, 0.253, 0.5017], ["Al", "4b", 0.3413, 0.2476, 0.1728], ["N", "2a", 0.2063, 0, 1.0004], ["N", "2a", 0.2828, 0, 0.6683], ["N", "2a", 0.7004, 0, 0.0034], ["N", "2a", 0.762, 0, 0.6476], ["N", "4b", 0.0329, 0.2643, 0.1804], ["N", "4b", 0.4455, 0.2523, 0.5033]], "relaxed_in": "r²SCAN", "starting_structure": "an ordered model of a disordered alloy, made by putting other elements into a structure from the Materials Project or the Crystallography Open Database and relaxing it with the learned potential PET-OMat"}, "ground_state": {"method": "r²SCAN", "program": "dft", "energy_above_hull_meV_per_atom": 84, "magnetic_order": "none"}, "notes_on_the_results": {"notes": ["The zone's boundary is listed only where a wave doubles the cell. The softest mode there has 45% of its kinetic energy on Al, 30% on N and 25% on Sc, and moves the atoms mostly along b."]}, "run_times": {"this_property": ["r²SCAN single point, 57 runs (16 atoms, 4×4×4 k-mesh): 10 to 12 s each on 4 vCPUs (AMD EPYC), summing to 10 min.", "r²SCAN single point, 180 runs (32 atoms, 32 k-points): 6 to 10 s each on 16 vCPUs (AMD EPYC), summing to 25 min.", "r²SCAN DFPT permittivity and Born charges with their ground state (16 atoms, 63 k-points, further k-points of its own for the field's response): 28 s on 4 vCPUs (Intel Xeon 6975P-C).", "phonopy, phonon spectrum and thermal properties from given force constants (16 atoms): 29 s on 4 vCPUs (Intel Xeon).", "phonopy, phonon density of states from given force constants (16 atoms): 12 s on 4 vCPUs (Intel Xeon).", "phonopy, phonon dispersion from given force constants (16 atoms): 1 s on 4 vCPUs (Intel Xeon).", "Together these used 7.3 vCPU-hours."]}}